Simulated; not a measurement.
{"formula": "NaSn2Sb2", "space_group": "R-3m", "property": "optical response and colour of a metal", "method": {"name": "r²SCAN+rVV10", "program": "dft", "known_error": "In our tests on 21 metals, its reflectance near 633 nm missed the measured one by 4 percentage points in the median, but by 19 to 28 in copper, TiN and AuAl₂, and in an earlier test by 38 in VN."}, "notes": ["The spectrum is that of independent particles, without local fields or spin–orbit coupling. The free electrons' damping isn't calculated, but taken as 0.1 eV. The transitions between bands are smeared by 0.1 eV, and their lifetimes, which would smooth peaks and dips, are left out.", "A reflectance is a flat surface's at normal incidence, and the colour is that of its mirror reflection in daylight. They and ε are means over polarisations. The film is free-standing and has that mean ε, and the sunlight is AM1.5G. The sphere is far smaller than the wavelength, and a value for a range is a mean over photon energy.", "Local fields would change ε most for light polarised perpendicular to its layers.", "The lowest plasmon is taken as the first energy at which ε₁ rises through zero with an ε₂ under 2, or under 5 if that zero is sharp. The strongest peak of energy loss can lie far higher. Over 8 eV ε₁ often grazes zero, so the plasmon can be many eV wide, and another zero could have counted. Its energy hasn't been tested against measurement."], "caution": "The crystal's structure or ground state is in some doubt; see the notes after the results.", "values": {"unscreened_plasma_energy_of_free_electrons_eV": 2.99, "least_unscreened_plasma_energy_over_polarisations_eV": 2.45, "polarisation_of_plasmon_and_onset": "across c", "lowest_plasmon_eV": 13.66, "interband_onset_eV": null, "reflectance_percent": {"450 nm": 55, "550 nm": 44, "633 nm": 47, "650 nm": 46}, "permittivity_at_633_nm": {"ε1": 14, "ε2": 19}, "interband_ε2": {"0.5 eV": 2.1, "0.75 eV": 13, "1 eV": 21, "1.25 eV": 7.3, "1.5 eV": 11, "2 eV": 19, "3 eV": 21, "5 eV": 5.7}, "colour_CIELAB": {"L*": 74, "a*": 4, "b*": -8, "C*": 10}, "sunlight_absorbed_by_an_opaque_piece_percent": 54, "daylight_through_a_10_nm_film_percent": 23, "width_of_hyperbolic_range_eV": 0.0, "absorption_of_a_small_sphere_in_water_um2_per_um3": {"400 to 700 nm": 7.5, "700 to 1350 nm": 4.1}, "mean_interband_ε2_from_800_to_2500_nm": 12}, "structure": {"cell": {"a": 4.28, "c": 28.565}, "sites": [["Na", "3a", 0, 0, 0], ["Sn", "6c", 0, 0, 0.2067], ["Sb", "6c", 0, 0, 0.4081]], "relaxed_in": "r²SCAN+rVV10", "starting_structure": "a calculated one, made by putting other elements into a structure from the Materials Project or the Crystallography Open Database and relaxing it with the learned potential PET-OMat"}, "ground_state": {"method": "r²SCAN+rVV10", "program": "dft", "energy_above_hull_meV_per_atom": 6, "magnetic_order": "none"}, "notes_on_the_results": {"notes": ["The free electrons' plasma energy is 2.99 eV (3.2 across c and 2.5 along c). The plasmon is given for light polarised across c, where the crystal conducts best. That polarisation's ε₁ first rises through zero at 0.55 eV, but with an ε₂ of 9.7 that is too damped to count as a plasmon. The lowest zero that is sharp, or has little loss, is the plasmon at 13.66 eV.", "Up to 8 eV, the mean ε₂ of the transitions between bands has local peaks of 22 at 0.9 eV and 27 at 2.7 eV. For light polarised across c, the ε₂ of the transitions between bands is already over 1 at 0.3 eV, the lowest energy that is looked at, so no onset is given. A clear window, in which it stays under 1 just above the plasmon, is looked for only where the plasmon lies under 5 eV.", "At 633 nm, by axis, ε is 15 + 23i across c and 13 + 10i along c. Depending on the polarisation, it reflects 51% across c and 39% along c, a contrast of 13 points by the unrounded values.", "Between 0.5 and 5 eV, a small sphere of it in water absorbs with its most prominent peak at 0.52 eV, where its cross-section for each volume is 6.3 μm² per μm³ and ε is −1.2 + 6.8i for the polarisation that absorbs most. By 5 eV that cross-section has risen further, to 95. The sphere's plasmon needs ε₁ near −3.5 and a small ε₂.", "From 2.76 eV to 3.41 eV, ε₁ is negative for one polarisation and positive for another. But to count as hyperbolic it has to be larger in size than ε₂ in both, and no such range is 0.05 eV wide. Within that stretch it comes nearest at 3.08 eV, where ε is −9.1 + 21i across c and 23 + 23i along c.", "The remaining notes are on the crystal's structure and ground state.", "The crystal lies 6 meV per atom above another structure of this formula, one from our own calculations in space group R-3m too but with its atoms arranged differently."]}, "run_times": {"this_property": ["r²SCAN+rVV10 single point with independent-particle optics (5 atoms, 400 k-points, 76 bands, k·p interpolation between the k-points): 25 s on 4 vCPUs (AMD EPYC)."]}}